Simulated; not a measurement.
{"step": "CCCC(CF2)O* → CCCC(CF)O* + F*", "face": "θ-CuAl₂(101)", "about": "Part of a network of reactions for the thermal atomic layer deposition of CuAl2 on itself. The slab was cut from the crystal at rev-vdW-DF2's lattice (a = 6.044, c = 4.870 Å), and is 6.3 Å thick, with its lowest 42% of atoms held and Al and Cu outermost. In rev-vdW-DF2 its surface energy is 20% above that of the lowest face that was tried, (001), at chemical potentials midway between those of the film's equilibria with its two neighbouring solids. In rev-vdW-DF2's tests of this slab with Cl, CO and an adatom, a finer k-mesh than the energies' moved an energy of adsorption by up to 0.03 eV (2.5%), a wider cell (where the site was the same) by 0.01 eV (1.1%), and more held layers by 0.11 eV (10.4%), where the percentages are of those energies' mean size. By rev-vdW-DF2's static energies this ending would take up more Al even at the film's Al-poor limit, so a lone fragment here binds to a face that would probably be partly covered. The film is taken to be this form of the crystal, though it may grow in another, or be amorphous.", "method": "Plane-wave PAW DFT in our DFT code. rev-vdW-DF2 made the structures and vibrations, from starts that learned potentials proposed, and r²SCAN+rVV10, optB88-vdW and RPBE are single points on those structures. optB88-vdW is close kin to rev-vdW-DF2, so their agreement shows little, and RPBE has no dispersion, so it binds large fragments too weakly. A star marks what is adsorbed. Each fragment is alone in its cell on a clean face, where a film that grows is crowded and rough. Energies are electronic, with no zero-point energy unless they say so. The slab is Al48Cu24, with its lowest 30 atoms held, in a cell of 1.41 nm² by 22.5 Å, with a dipole correction. Its k-mesh is 2×2 shifted for structures and 3×3 shifted for energies, which are extrapolated from a Gaussian smearing of 0.2 eV. Each energy had a search for lower electronic states. rev-vdW-DF2's also tested for a magnet, and the other methods have spin only where it found one. Wavenumbers are with the slab held still, so by the reduced mass the stretch of a bond to one of its atoms is too low, by up to about half where that atom is much the lighter. Reactants and products are each at their lowest found, and apart, from runs that aren't among those timed here. Atoms count as bonded within 1.22 times the sum of their covalent radii plus 0.1 Å, and hollows of different stacking aren't told apart.", "search": "The learned potential PET-MAD began 18 scans and 40 guesses with the bonds half made, and refined the lowest, which it also tried at 24 other places. Another learned potential climbed from 32 copies of the lowest tops. DFT tried 2 of the lowest paths, and a lower one may exist. Moves between sites and conformers are taken to be faster than the step. One calculator jumped between all these structures, which is the likely cause of any warning on its trajectory's energy.", "known_errors": ["Against 15 barriers of small molecules on Ru, Rh, Ir and NiAl, derived from measurements (three are those of functionals that match molecular beams, one of them RPBE), the mean absolute error was 0.41 eV (46% of the mean size) in rev-vdW-DF2, 0.50 (55%) in r²SCAN+rVV10, 0.35 (39%) in optB88-vdW and 0.16 (18%) in RPBE. On average rev-vdW-DF2 put the 7 from the gas 0.56 eV (77%) too low, the 5 splittings on the surface 0.29 eV (31%) too low and the 3 recombinations 0.28 eV (22%) too high. In rev-vdW-DF2, 29 differences between them of over 0.2 eV (0.87 on average) were 58% off, and 86% had the right sign. So rev-vdW-DF2 missed our pass mark (0.2 eV and 25%, with differences under 50% off and 85% right in sign). RPBE met it. Trends between faces are barely tested. No measured case had a halogen, a precursor or a large ligand, or was on Mo or a silicide.", "A random 162 steps were searched again on PET-MAD alone, about three times as hard and from another seed. In rev-vdW-DF2 its top was over 0.1 eV lower (about 14% of a typical barrier) in 24, and that much higher in 11. Only 10 of the lower ones were converged saddles that lead to the products, and those were at most 0.5 eV lower.", "As a test of the program alone, VASP made r²SCAN+rVV10 single points on the same structures for 1099 steps of smaller fragments without spin. Its barriers differed from our DFT code's by a mean 0.004 eV (0.6% of their mean size), and by at most 0.03."], "outcome": "The top is a saddle that was converged on DFT's forces, with a negative curvature along its mode. DFT relaxations from its two sides gave the structures before and after it. Those could stop at 0.05 eV/Å, so either may be a shelf and no true minimum.", "top_above_the_reactants_eV": {"rev-vdW-DF2": 0.25, "r²SCAN+rVV10": 0.3, "optB88-vdW": 0.17, "RPBE": 0.68, "range": "0.51 eV, 146% of their mean size (0.13 eV without RPBE)"}, "reaction_energy_eV": {"rev-vdW-DF2": -1.56, "r²SCAN+rVV10": -1.51, "optB88-vdW": -1.78, "RPBE": -0.99, "range": "0.79 eV, 54% of their mean size (0.27 eV without RPBE)", "signs": "agree"}, "rates": {"about": "By transition-state theory, at kT/h over the highest in free energy of the top and the two sides, with no tunnelling, diffusion or count of equivalent paths. Where two fragments meet, a constant is per site, and is to be multiplied by both coverages. The adsorbate's atoms vibrate harmonically on a rigid slab, with imaginary modes and those under 50 cm⁻¹ raised to that, which understates the entropy of what is loosely bound.", "°C": [200, 300, 400], "forward": {"rev-vdW-DF2_zero_point_change_to_the_top_eV": -0.08, "rev-vdW-DF2_prefactor_over_the_top_at_300_°C_per_s": "1.0e+12", "log10_rate_constant_per_s": {"rev-vdW-DF2": [10.2, 10.6, 10.9], "r²SCAN+rVV10": [9.7, 10.2, 10.5], "optB88-vdW": [11.0, 11.2, 11.4], "RPBE": [5.7, 6.8, 7.6], "range": [5.3, 4.4, 3.8], "range_without_RPBE": [1.3, 1.0, 0.9]}}, "backward": {"rev-vdW-DF2_zero_point_change_to_the_top_eV": -0.02, "rev-vdW-DF2_prefactor_over_the_top_at_300_°C_per_s": "2.5e+12", "log10_rate_constant_per_s": {"rev-vdW-DF2": [-6.7, -3.3, -1.0], "r²SCAN+rVV10": [-6.7, -3.3, -1.0], "optB88-vdW": [-8.2, -4.6, -2.0], "RPBE": [-5.3, -2.1, 0.1], "range": [2.9, 2.5, 2.1], "range_without_RPBE": [1.5, 1.3, 1.0]}}}, "in_rev-vdW-DF2": {"apart": {"CCCC(CF2)O*": "C to 2 Al and 1 Cu; C to 1 Al; C to 1 Al and 1 Cu; O to 1 Al", "CCCC(CF)O*": "C to 2 Al and 1 Cu; C to 1 Al; C to 1 Al and 1 Cu (×2); C to 1 Cu; O to 1 Al", "F*": "F to 1 Al"}, "along_the_path": {"before": {"eV_against_the_top_on_the_structures_mesh": 0.0, "parting_C6–F7_Å": 1.6, "bonded": "C to 2 Al and 1 Cu; C to 1 Al (×2); O to 1 Al; C to 1 Cu; F to 1 Al"}, "top": {"eV_against_the_top_on_the_structures_mesh": 0.0, "parting_C6–F7_Å": 1.77, "bonded": "C to 2 Al and 1 Cu; C to 1 Al (×2); O to 1 Al; C to 1 Cu; F to 1 Al"}, "after": {"eV_against_the_top_on_the_structures_mesh": -1.36, "parting_C6–F7_Å": 2.96, "bonded": "C to 2 Al and 1 Cu; C to 1 Al and 1 Cu (×2); C to 1 Al; O to 1 Al; F to 1 Al"}}, "at_the_top": {"bonds_to_the_slab_Å": {"C1–Al(s)": [2.04, 2.25], "C1–Cu(s)": [2.15], "C2–Al(s)": [2.4], "C3–Al(s)": [2.04], "O5–Al(s)": [1.88], "C6–Cu(s)": [2.0], "F7–Al(s)": [1.82]}, "own_bonds_Å": {"C1–C2": 1.29, "C2–C3": 1.39, "C3–C4": 1.38, "C4–O5": 1.34, "C4–C6": 1.5, "C6–F7": 1.77, "C6–F8": 1.33}, "bader_charge_e": -3.17, "bader_charges_e": {"C1": -0.85, "C2": -0.42, "C3": -0.5, "C4": 0.62, "O5": -1.27, "C6": 0.62, "F7": -0.74, "F8": -0.63}, "work_function_eV": {"clean": 4.6, "with_it": 4.78}, "d_band_centre_of_the_bonded_atoms_when_clean_eV": -3.3, "largest_move_of_a_slab_atom_Å": 0.65, "wavenumbers_cm-1": "97i 113 132 171 192 221 260 275 303 324 351 373 385 466 520 545 623 655 818 1036 1131 1139 1453 1754", "structure_Å": "C1 0.00 0.00 0.98; C2 0.92 -0.86 1.24; C3 1.75 -1.98 1.28; C4 3.09 -2.22 1.46; O5 3.58 -3.46 1.30; C6 4.31 -1.35 1.49; F7 3.71 0.31 1.66; F8 4.97 -1.41 2.65; Al(s) 1.38 0.37 -0.76; Cu(s) -0.82 -1.43 -0.41; Al(s) -1.46 1.10 0.07; Al(s) 0.92 -3.29 -0.05; Al(s) 4.32 -3.78 -0.39; Cu(s) 5.38 -1.35 -0.20; Al(s) 3.99 0.88 -0.05"}}, "doubts": ["Some of these results are doubtful; see the notes after them."], "notes_on_the_results": {"doubts": ["CCCC(CF2)O* moves an atom of the slab by 0.94 Å, so it doesn't simply lie on the face as that was cut.", "CCCC(CF)O* moves an atom of the slab by 1.33 Å, so it doesn't simply lie on the face as that was cut."]}, "run_times": ["a search for a fragment's poses with the learned potential PET-MAD (80 atoms): 987 s on 16 vCPUs (Intel Xeon).", "a search for a step's saddles with the learned potential PET-MAD (80 atoms): 1,471 s on 16 vCPUs (Intel Xeon).", "rev-vdW-DF2 search for a saddle and its ends in our DFT code, with the learned potential PET-MAD choosing the steps (80 atoms): 486 s on 16 vCPUs (AMD EPYC).", "rev-vdW-DF2 relaxation of a slab in our DFT code (72 atoms): 53 s on 16 vCPUs (Intel Xeon).", "rev-vdW-DF2 single point on a slab in our DFT code, with a search for lower electronic states, 3 runs (72 to 80 atoms): 18 to 276 s each on 16 vCPUs (AMD EPYC, Intel Xeon).", "r²SCAN+rVV10 single point on a slab in our DFT code, with a search for lower electronic states, 2 runs (72 to 80 atoms): 92 to 152 s each on 16 vCPUs (AMD EPYC, Intel Xeon).", "optB88-vdW single point on a slab in our DFT code, with a search for lower electronic states, 2 runs (72 to 80 atoms): 28 to 46 s each on 16 vCPUs (AMD EPYC).", "RPBE single point on a slab in our DFT code, with a search for lower electronic states, 2 runs (72 to 80 atoms): 21 to 65 s each on 16 vCPUs (AMD EPYC, Intel Xeon).", "searches for saddles and their ends with a learned potential, and not DFT (80 atoms): 25 s on one shared H100.", "rev-vdW-DF2 force constants of an adsorbate by finite differences in our DFT code, 2 runs (80 atoms): 254 to 595 s each on 16 vCPUs (AMD EPYC, Intel Xeon)."]}